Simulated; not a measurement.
{"formula": "Ba6Pt2Zn", "space_group": "P-31m", "property": "electric field gradients and quadrupole couplings", "method": {"name": "r²SCAN", "program": "dft", "known_error": "These runs use the DFT code's usual PAW data, as the ground state did."}, "notes": ["The gradients are for atoms at rest. Vzz is the tensor's principal value of largest size. A coupling is the size of eQVzz/h, for the isotope's tabulated quadrupole moment Q (Stone, IAEA, INDC(NDS)-0833, 2021).", "Spin–orbit coupling is left out, which can move the gradients at and beside Pt. In our tests it moved some heavy elements' by next to nothing, and Bi's in Bi₂Se₃ by over half.", "We haven't compared a gradient at Pt with measurement, so the known error doesn't cover it.", "The gradients are those of the magnetic state, whose order, uneven filling of the orbitals or slight distortion can give a site a gradient or an asymmetry that the structure's symmetry forbids. Where it makes a site's atoms differ, the largest is given. An NQR line leaves out the hyperfine field of that order, which would split it."], "caution": "Some of these results are doubtful; see the notes after them.", "structure": {"cell": {"a": 8.002, "c": 7.606}, "sites": [["Ba", "6k", 0.35, 0, 0.231], ["Pt", "2c", "1/3", "2/3", 0], ["Zn", "1b", 0, 0, 0.5]], "relaxed_in": "r²SCAN", "starting_structure": "a calculated one from the Alexandria database"}, "values": {"sites": {"Ba": {"Vzz_1e21_V_per_m2": 6.65, "asymmetry": 0.71, "isotope": "137Ba", "quadrupole_coupling_size_MHz": 38.0, "highest_NQR_line_MHz": 20.5}, "Pt": {"Vzz_1e21_V_per_m2": -1.23, "asymmetry": 0.0, "Vzz_axis": "along c"}, "Zn": {"Vzz_1e21_V_per_m2": 0.27, "asymmetry": 0.0, "isotope": "67Zn", "quadrupole_coupling_size_MHz": 0.8, "highest_NQR_line_MHz": 0.24}}}, "ground_state": {"method": "r²SCAN", "program": "dft", "energy_above_hull_meV_per_atom": 36, "magnetic_order": "ferromagnetic"}, "notes_on_the_results": {"notes": ["The gradient at Pt is what is left of large parts that cancel.", "At Ba and Zn, a coarser mesh of k-points may change the gradient by up to a quarter, or by 0.04 × 10²¹ V/m² where it is small.", "The remaining notes are on the crystal's structure and ground state.", "DFT often gives a metal weak moments that the real one lacks, so this one's may not be real."]}, "run_times": {"this_property": ["r²SCAN single point with electric field gradients (9 atoms, 1,100 k-points, spin-polarised): 3.7 min on 16 vCPUs (Intel Xeon).", "r²SCAN single point with electric field gradients on a coarser k-mesh as a check (9 atoms, 576 k-points, spin-polarised): 12 min on 4 vCPUs (Intel Xeon).", "Together these used 1.8 vCPU-hours."]}}